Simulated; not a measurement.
{"material": "amorphous As₄₀Ge₁₈Se₄₂", "family": "infrared chalcogenide glasses", "design": {"base": "Se", "second": "Ge", "second_percent": 18, "third": "As", "third_percent": 40, "fourth": null, "fourth_percent": 0}, "nominal_atomic_percent": {"As": 40.0, "Ge": 18.0, "Se": 42.0}, "method": "One cell of this glass, which learned potentials quenched from the melt and DFT then relaxed. One cell's values scatter about the glass's. The melts were cooled under a load, which was chosen to bring six trial glasses near their measured densities. So fast a quench leaves more disorder than a real glass has, and the composition may really crystallise or unmix. VASP then calculated the cells in r²SCAN+rVV10 at one k-point, without spin. A learned potential proposes how the ions follow a strain or a field, and directions in which it slides are pinned. That can leave one cell's modulus a fifth too high. The moduli are Voigt's averages, an upper bound. Neighbours are counted within 0.4 Å of the sum of their covalent radii but not across four-membered rings, and their means are over the atoms. The mean bond length averages each kind of bond's median. The formation energy is from the elements' crystals and molecules, with no correction. The electrons' responses are plain r²SCAN's. The spectrum is of independent electrons on a finer mesh, with the empty bands raised by HSE06's shift. Tauc's line is fitted where α is 100,000 to 400,000 per cm. The index is at 1550 nm, from that spectrum alone. The index leaves out the defects' absorption, below the Tauc gap or under 0.25 eV in r²SCAN. A nearly gapless cell's index can be a fifth from the others'.", "check_against_measurements": {"summary": "Against measurements on chalcogenide films and glasses, this method's mean error, and its root-mean-square error in a change, were: density 3% low and 4% (32 cases, and 1 with no value); Young's modulus 14% low and 20% (32 cases); index 7% high and 11% (18 cases); dielectric constant κ 4% high and 24% (8 cases, and 2 with no value); Tauc gap 22% low and 29% (27 cases). Over amorphous materials of all sorts, they were 1% high and 2% for 50 bond lengths, and 1% high and 13% for 53 coordination numbers. Between like materials the Tauc gap did no better than predicting no change. There were too few cases to judge dielectric constant κ. No formation energy or thermal conductivity was compared.", "properties": {"density": {"bar": "met", "least_change_taken_as_resolved": "10%"}, "Young's modulus": {"bar": "missed, with an error in a change of 20%, against a bar of 13% and 44% for predicting no change", "least_change_taken_as_resolved": "22%"}, "refractive index": {"bar": "missed, with an error in a change of 11%, against a bar of 3.5% and 22% for predicting no change", "least_change_taken_as_resolved": "13%"}, "mean bond length": {"bar": "missed, with an error in a change of 2.7% among films, against a bar of 2% and 22% for predicting no change", "least_change_taken_as_resolved": "4%"}, "mean coordination number": {"bar": "missed, with an error in a change of 13% (15% among films), against a bar of 10% and 69% for predicting no change", "least_change_taken_as_resolved": "17%"}}, "failed": {"Tauc gap, between like materials": "an error in a change of 29%, against a bar of 9% and 24% for predicting no change"}}, "atoms_in_the_cell": {"As": 40, "Ge": 18, "Se": 42}, "density_g_per_cm3": 4.439, "youngs_modulus_gpa": 20.68, "mean_coordination": 2.74, "mean_bond_length_angstrom": 2.432, "formation_energy_ev_per_atom": -0.052, "bulk_modulus_gpa": 14.872, "shear_modulus_gpa": 8.153, "failures": [], "structure_from_the_learned_potential": {"cubic_cell_side_angstrom": 14.076, "positions_angstrom": {"As": [[8.393, 3.909, 10.967], [7.454, 11.281, 10.519], [4.252, 10.48, 6.684], [7.518, 8.215, 2.958], [2.414, 0.116, 2.935], [5.397, 8.54, 5.631], [9.66, 1.118, 7.416], [7.23, 5.82, 11.996], [1.552, 13.348, 7.282], [3.493, 12.467, 14.06], [12.226, 12.641, 5.579], [9.142, 10.071, 13.599], [9.298, 10.562, 5.073], [0.212, 13.12, 2.915], [5.577, 4.41, 5.778], [0.137, 0.43, 8.953], [9.752, 11.009, 7.489], [7.905, 8.511, 5.427], [0.905, 3.708, 8.689], [1.301, 11.331, 13.951], [7.538, 10.224, 8.291], [6.052, 4.477, 2.188], [5.453, 12.556, 9.788], [10.051, 2.191, 13.939], [13.875, 4.852, 5.99], [13.226, 0.565, 4.58], [5.244, 9.165, 3.256], [6.098, 11.991, 7.427], [3.095, 5.981, 4.351], [12.806, 5.631, 0.664], [0.102, 11.534, 6.483], [3.509, 12.009, 2.45], [2.509, 0.589, 0.501], [13.897, 7.19, 6.848], [10.377, 10.201, 1.681], [4.243, 3.842, 3.775], [8.377, 7.601, 10.737], [10.549, 4.066, 12.242], [5.808, 12.722, 2.972], [0.953, 5.398, 13.599]], "Ge": [[13.103, 4.686, 9.957], [11.543, 4.314, 5.523], [6.212, 0.303, 1.224], [0.792, 5.338, 3.817], [7.728, 0.584, 11.947], [3.381, 8.796, 13.021], [4.212, 4.5, 8.93], [11.176, 13.199, 7.73], [12.641, 3.509, 1.898], [9.623, 7.818, 12.827], [4.776, 8.033, 9.927], [11.519, 7.813, 6.463], [6.545, 9.165, 11.265], [3.835, 7.324, 2.393], [1.882, 2.841, 10.87], [11.582, 6.427, 12.012], [7.452, 1.254, 4.449], [12.103, 11.727, 13.851]], "Se": [[13.509, 6.885, 2.602], [10.005, 5.958, 6.297], [3.457, 6.932, 11.584], [0.861, 8.239, 5.059], [7.19, 2.773, 12.701], [2.197, 5.696, 8.511], [12.256, 1.579, 0.573], [4.172, 3.44, 11.032], [7.466, 5.899, 3.577], [11.29, 6.195, 9.563], [2.204, 8.416, 0.99], [0.758, 3.177, 2.719], [10.667, 12.588, 1.466], [10.699, 11.016, 12.057], [5.291, 0.309, 4.636], [10.115, 0.555, 12.189], [7.713, 3.28, 5.597], [6.9, 0.441, 9.708], [3.275, 9.334, 8.579], [11.249, 9.266, 4.6], [14.054, 6.382, 11.56], [6.869, 13.033, 13.41], [0.989, 3.083, 13.081], [0.9, 11.216, 4.268], [10.764, 3.707, 3.354], [8.617, 6.017, 14.032], [1.101, 1.134, 5.849], [13.897, 12.997, 12.998], [12.047, 2.791, 10.855], [4.551, 1.877, 0.562], [8.054, 1.491, 2.157], [12.635, 9.726, 0.937], [11.656, 2.423, 7.048], [4.835, 5.924, 0.769], [1.869, 0.455, 10.646], [12.536, 12.843, 9.655], [4.507, 2.837, 7.291], [1.889, 10.243, 11.883], [9.255, 14.053, 5.315], [5.624, 9.5, 13.461], [10.981, 9.203, 8.394], [5.898, 6.195, 8.823]]}}, "structure_relaxed_by_dft": {"cubic_cell_side_angstrom": 14.18, "positions_angstrom": {"As": [[8.577, 4.146, 11.109], [7.522, 11.42, 10.586], [4.273, 10.486, 6.855], [7.474, 8.228, 3.094], [2.523, 14.17, 2.857], [5.346, 8.52, 5.789], [9.793, 0.921, 7.193], [7.315, 5.992, 12.197], [1.569, 13.565, 7.348], [3.438, 12.645, 13.919], [12.525, 12.47, 5.514], [9.096, 10.186, 13.825], [9.278, 10.506, 5.096], [0.431, 12.874, 2.951], [5.579, 4.361, 5.825], [0.045, 0.536, 8.942], [9.838, 11.009, 7.475], [7.86, 8.488, 5.571], [0.813, 3.841, 8.752], [1.265, 11.45, 14.023], [7.627, 10.321, 8.387], [6.094, 4.537, 2.247], [5.566, 12.731, 9.824], [10.131, 2.354, 13.907], [13.902, 4.845, 6.024], [13.405, 0.311, 4.449], [5.195, 9.196, 3.42], [6.151, 12.038, 7.46], [3.054, 5.964, 4.429], [12.761, 5.573, 0.695], [0.34, 11.578, 6.598], [3.62, 12.042, 2.184], [2.439, 0.611, 0.455], [13.86, 7.155, 6.887], [10.428, 10.44, 1.743], [4.232, 3.849, 3.806], [8.49, 7.829, 11.023], [10.712, 4.328, 12.401], [5.94, 12.748, 2.715], [0.915, 5.214, 13.887]], "Ge": [[13.349, 4.94, 10.25], [11.575, 4.25, 5.609], [6.174, 0.377, 1.079], [0.723, 5.404, 3.852], [7.773, 0.731, 11.934], [3.414, 8.862, 13.187], [4.205, 4.633, 9.013], [11.32, 13.149, 7.567], [12.653, 3.5, 1.979], [9.77, 7.928, 13.134], [4.901, 8.118, 10.108], [11.471, 7.704, 6.534], [6.606, 9.324, 11.432], [3.778, 7.372, 2.502], [1.804, 2.954, 10.926], [12.002, 6.849, 12.374], [7.521, 1.177, 4.315], [12.136, 11.816, 13.901]], "Se": [[13.538, 6.886, 2.582], [10.018, 5.774, 6.567], [3.709, 6.973, 11.805], [0.655, 8.281, 5.1], [7.19, 2.897, 12.679], [2.189, 5.802, 8.555], [12.281, 1.627, 0.555], [4.111, 3.508, 11.098], [7.47, 5.918, 3.739], [11.677, 6.582, 9.853], [2.186, 8.441, 1.01], [0.661, 3.17, 2.828], [10.833, 12.804, 1.467], [10.631, 11.074, 12.194], [5.424, 0.098, 4.515], [10.158, 0.693, 12.15], [7.678, 3.154, 5.59], [7.064, 0.475, 9.658], [3.351, 9.393, 8.79], [11.085, 9.036, 4.565], [0.637, 6.213, 11.729], [6.845, 13.262, 13.347], [0.896, 2.937, 13.129], [1.611, 11.45, 4.562], [10.76, 3.743, 3.426], [8.519, 6.165, 0.121], [1.082, 1.091, 5.751], [13.946, 13.025, 12.965], [12.086, 3.056, 10.9], [4.476, 1.94, 0.482], [8.026, 1.551, 2.013], [12.664, 9.864, 0.997], [11.806, 2.252, 6.967], [4.857, 6.014, 0.896], [1.747, 0.537, 10.647], [12.546, 12.997, 9.61], [4.477, 2.903, 7.414], [1.803, 10.174, 12.034], [9.461, 14.146, 4.992], [5.607, 9.73, 13.596], [11.126, 9.242, 8.398], [5.974, 6.264, 8.956]]}}, "run_times": ["melt and quench on a learned NEP in LAMMPS, and an anneal on PET-MAD-S 1.6, 6 runs (100 atoms): 904 to 1,420 s each on 4 vCPUs (AMD EPYC, Intel Xeon).", "r²SCAN+rVV10 relaxation in VASP, 6 runs (100 atoms): 516 to 1,320 s each on 16 vCPUs (AMD EPYC, Intel Xeon).", "r²SCAN response to a field in VASP, with no result: 74 s on 16 vCPUs (Intel Xeon).", "r²SCAN+rVV10 elastic constants in VASP, 6 runs (100 atoms): 595 to 1,187 s each on 16 vCPUs (AMD EPYC).", "HSE06 levels in VASP, 4 runs (100 atoms): 128 to 277 s each on 16 vCPUs (AMD EPYC, Intel Xeon).", "r²SCAN optical spectrum in VASP, 4 runs (100 atoms): 271 to 622 s each on 16 vCPUs (AMD EPYC).", "r²SCAN response to a field in VASP, 3 runs (100 atoms): 1,147 to 2,573 s each on 16 vCPUs (AMD EPYC).", "r²SCAN+rVV10 force constants in VASP, 3 runs (100 atoms): 450 to 625 s each on 16 vCPUs (AMD EPYC, Intel Xeon)."]}